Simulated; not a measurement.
{"formula": "ScVO3", "space_group": "Pnma", "property": "phonon spectrum", "method": {"name": "harmonic phonons by finite displacements in r²SCAN+U", "program": "The DFT code for the forces and phonopy 4.13 for the interpolation, with our own scripts for the force constants and sums", "known_error": "In our tests of r²SCAN on magnetic insulators, mostly with a U, the highest optical frequency at Γ, without any longitudinal shift, was typically 1% from the measured one and at worst 35% (17 crystals), and the entropy, which lacks the spins' part, up to 22% too low (4)."}, "notes": ["The force constants are from frozen waves at 12 distinct wavevectors, on a superlattice that is at least 10 Å across.", "The LO–TO splitting is from Born charges and ε∞ found by perturbation theory with PBEsol+U, on the crystal as relaxed in PBEsol+U, with a U of 2.4 eV on V, so the longitudinal modes and the highest frequency are less sure than the rest.", "The optical frequencies at Γ are without the shift of the longitudinal modes.", "The sums over the modes are given whether or not the crystal survives to each temperature, and leave out anharmonicity, thermal expansion and the spins' part.", "An instability between the calculated wavevectors could be missed, as could a weak one to a uniform strain.", "The Debye temperature is that of a Debye spectrum with the same mean frequency, and can lie far from the usual one, which rests on the sound waves.", "The dispersion's lines are in the reciprocal axes of the conventional cell, and run from Γ up to the wave that doubles the primitive cell. A point with * is interpolated, which is least sure for the lowest branches, and can make a real mode imaginary. At ζ = 0 the longitudinal modes have their shift for that direction.", "Wavevectors q are in the reciprocal axes of the conventional cell.", "The remaining notes are on the crystal's structure and ground state.", "In our tests on oxides, the gap in r²SCAN with a U missed measured ones by 0.5 eV on average, and was about as often too wide as too narrow.", "r²SCAN+U can choose the wrong magnetic order, or give one to a crystal that really has none."], "values": {"has_imaginary_modes": false, "highest_frequency_cm-1": 723, "optical_frequencies_at_gamma_cm-1": [111, 136, 149, 154, 174, 176, 181, 198, 202, 221, 226, 231, 246, 248, 270, 272, 274, 294, 302, 316, 328, 335, 335, 340, 350, 358, 360, 365, 382, 392, 413, 416, 417, 432, 441, 443, 445, 451, 471, 480, 489, 495, 496, 503, 505, 530, 543, 550, 573, 580, 581, 593, 597, 616, 619, 676, 685], "highest_longitudinal_frequency_at_gamma_cm-1": 712, "frequencies_at_zone_boundary_cm-1": {"q = (0, 1/2, 0)": [79, 79, 93, 93, 120, 120, 175, 175, 184, 184, 198, 198, 224, 224, 243, 243, 269, 269, 274, 274, 289, 289, 292, 292, 338, 338, 351, 351, 357, 357, 394, 394, 413, 413, 416, 416, 435, 435, 445, 445, 462, 462, 496, 496, 503, 503, 530, 530, 540, 540, 570, 570, 585, 585, 609, 609, 634, 634, 682, 682], "q = (0, 0, 1/2)": [88, 88, 130, 130, 159, 159, 165, 165, 179, 179, 194, 194, 236, 236, 245, 245, 258, 258, 261, 261, 289, 289, 324, 324, 334, 334, 345, 345, 363, 363, 372, 372, 399, 399, 412, 412, 419, 419, 440, 440, 449, 449, 479, 479, 495, 495, 510, 510, 534, 534, 543, 543, 584, 584, 637, 637, 676, 676, 709, 709], "q = (1/2, 0, 1/2)": [89, 89, 154, 154, 171, 171, 178, 178, 191, 191, 198, 198, 222, 222, 229, 229, 229, 229, 279, 279, 286, 286, 291, 291, 300, 300, 345, 345, 386, 386, 415, 415, 416, 416, 421, 421, 437, 437, 437, 437, 468, 468, 470, 470, 497, 497, 499, 499, 553, 553, 561, 561, 564, 564, 626, 626, 653, 653, 690, 690], "q = (1/2, 0, 0)": [98, 98, 123, 123, 157, 157, 170, 170, 175, 175, 200, 200, 239, 239, 240, 240, 274, 274, 275, 275, 298, 298, 316, 316, 321, 321, 351, 351, 365, 365, 375, 375, 400, 400, 420, 420, 421, 421, 440, 440, 472, 472, 483, 483, 486, 486, 493, 493, 563, 563, 573, 573, 580, 580, 602, 602, 657, 657, 704, 704], "q = (1/2, 1/2, 0)": [107, 107, 107, 107, 164, 164, 164, 164, 193, 193, 193, 193, 244, 244, 244, 244, 274, 274, 274, 274, 303, 303, 303, 303, 342, 342, 342, 342, 374, 374, 374, 374, 395, 395, 395, 395, 447, 447, 447, 447, 460, 460, 460, 460, 497, 497, 497, 497, 566, 566, 566, 566, 590, 590, 590, 590, 683, 683, 683, 683], "q = (0, 1/2, 1/2)": [128, 128, 134, 134, 149, 149, 178, 178, 182, 182, 192, 192, 208, 208, 232, 232, 257, 257, 292, 292, 303, 303, 304, 304, 314, 314, 347, 347, 360, 360, 385, 385, 395, 395, 396, 396, 432, 432, 444, 444, 451, 451, 477, 477, 495, 495, 511, 511, 533, 533, 546, 546, 581, 581, 632, 632, 690, 690, 699, 699], "q = (1/2, 1/2, 1/2)": [147, 147, 147, 147, 163, 163, 163, 163, 210, 210, 210, 210, 218, 218, 218, 218, 236, 236, 236, 236, 285, 285, 285, 285, 337, 337, 337, 337, 395, 395, 395, 395, 425, 425, 425, 425, 433, 433, 433, 433, 470, 470, 470, 470, 494, 494, 494, 494, 554, 554, 554, 554, 594, 594, 594, 594, 677, 677, 677, 677]}, "dispersion_cm-1": {"(ζ, 0, 0)": {"ζ = 0": [0, 0, 0, 111, 136, 149, 154, 174, 181, 181, 198, 202, 221, 226, 231, 248, 268, 270, 272, 274, 294, 302, 316, 328, 335, 335, 340, 350, 358, 365, 382, 392, 409, 413, 416, 417, 432, 442, 443, 445, 451, 471, 480, 489, 495, 496, 505, 530, 534, 543, 573, 573, 581, 593, 597, 616, 619, 676, 685, 702], "ζ = 1/4*": [66, 67, 115, 140, 144, 146, 163, 173, 174, 180, 198, 199, 212, 217, 245, 254, 262, 263, 268, 288, 288, 289, 313, 323, 336, 337, 347, 358, 361, 377, 378, 379, 405, 415, 416, 422, 424, 426, 430, 449, 456, 473, 476, 487, 490, 493, 501, 512, 549, 552, 571, 580, 582, 582, 600, 610, 629, 674, 695, 703], "ζ = 1/2": [98, 98, 123, 123, 157, 157, 170, 170, 175, 175, 200, 200, 239, 239, 240, 240, 274, 274, 275, 275, 298, 298, 316, 316, 321, 321, 351, 351, 365, 365, 375, 375, 400, 400, 420, 420, 421, 421, 440, 440, 472, 472, 483, 483, 486, 486, 493, 493, 563, 563, 573, 573, 580, 580, 602, 602, 657, 657, 704, 704]}, "(0, ζ, 0)": {"ζ = 0": [0, 0, 0, 111, 149, 154, 157, 174, 176, 181, 198, 202, 221, 231, 246, 248, 252, 270, 272, 274, 294, 302, 316, 331, 335, 335, 340, 350, 358, 360, 365, 382, 393, 413, 417, 432, 441, 443, 445, 451, 463, 480, 489, 495, 496, 503, 505, 530, 543, 550, 573, 580, 581, 593, 597, 616, 619, 627, 676, 685], "ζ = 1/4*": [40, 47, 74, 106, 134, 135, 157, 174, 180, 187, 204, 215, 216, 221, 248, 254, 259, 260, 268, 278, 280, 294, 307, 314, 338, 342, 345, 349, 359, 360, 381, 387, 398, 410, 417, 436, 437, 440, 445, 449, 451, 475, 491, 499, 501, 505, 512, 532, 538, 550, 572, 573, 582, 589, 601, 616, 626, 631, 678, 685], "ζ = 1/2": [79, 79, 93, 93, 120, 120, 175, 175, 184, 184, 198, 198, 224, 224, 243, 243, 269, 269, 274, 274, 289, 289, 292, 292, 338, 338, 351, 351, 357, 357, 394, 394, 413, 413, 416, 416, 435, 435, 445, 445, 462, 462, 496, 496, 503, 503, 530, 530, 540, 540, 570, 570, 585, 585, 609, 609, 634, 634, 682, 682]}, "(0, 0, ζ)": {"ζ = 0": [0, 0, 0, 111, 136, 149, 154, 174, 176, 181, 198, 203, 221, 226, 246, 248, 270, 272, 273, 274, 294, 307, 316, 328, 335, 340, 350, 358, 360, 365, 369, 382, 392, 413, 416, 420, 432, 441, 443, 451, 470, 471, 480, 489, 495, 503, 505, 530, 543, 550, 560, 573, 580, 582, 593, 597, 616, 676, 685, 712], "ζ = 1/4": [57, 70, 101, 133, 142, 161, 162, 163, 176, 182, 197, 202, 203, 233, 238, 249, 252, 255, 279, 282, 283, 292, 325, 335, 336, 344, 345, 352, 353, 369, 382, 382, 385, 411, 412, 413, 419, 429, 447, 451, 452, 453, 479, 486, 493, 494, 503, 535, 537, 544, 545, 550, 575, 580, 613, 629, 658, 677, 692, 723], "ζ = 1/2": [88, 88, 130, 130, 159, 159, 165, 165, 179, 179, 194, 194, 236, 236, 245, 245, 258, 258, 261, 261, 289, 289, 324, 324, 334, 334, 345, 345, 363, 363, 372, 372, 399, 399, 412, 412, 419, 419, 440, 440, 449, 449, 479, 479, 495, 495, 510, 510, 534, 534, 543, 543, 584, 584, 637, 637, 676, 676, 709, 709]}}, "density_of_states": {"bin_width_cm-1": 40, "percent_of_modes": [0, 1, 3, 5, 9, 8, 8, 7, 7, 7, 11, 8, 7, 6, 5, 3, 3, 4, 0]}, "mean_frequency_cm-1": 375, "mean_frequency_by_element_cm-1": {"Sc": 257, "V": 308, "O": 437}, "debye_temperature_of_the_mean_frequency_K": 719, "widest_gap_cm-1": 0, "zero_point_energy_meV_per_atom": 69.7, "vibrational_free_energy_meV_per_atom": {"50 K": 70, "100 K": 69, "200 K": 62, "298 K": 49, "600 K": -28, "1000 K": -185}, "vibrational_entropy_J_per_K_mol_atoms": {"50 K": 0.5, "100 K": 2.9, "200 K": 9.9, "298 K": 16.5, "600 K": 31.4, "1000 K": 43.6}, "isochoric_heat_capacity_J_per_K_mol_atoms": {"50 K": 1.5, "100 K": 6.1, "200 K": 14.3, "298 K": 18.8, "600 K": 23.1, "1000 K": 24.2}, "isochoric_specific_heat_at_298_K_J_per_g_K": 0.653, "mean_on_site_force_constant_N_per_m": {"Sc": 214, "V": 332, "O": 202}, "rms_displacement_along_one_axis_at_298_K_Å": {"Sc": 0.071, "V": 0.058, "O": 0.077}, "rms_displacement_along_one_axis_at_0_K_Å": {"Sc": 0.043, "V": 0.036, "O": 0.055}, "rms_displacement_by_axis_at_298_K_Å": {"Sc": {"a": 0.063, "b": 0.08, "c": 0.07}, "V": {"a": 0.056, "b": 0.06, "c": 0.058}, "O": {"a": 0.07, "b": 0.085, "c": 0.076}}}, "structure": {"cell": {"a": 5.336, "b": 7.692, "c": 5.035}, "sites": [["Sc", "4c", 0.0662, 0.25, 0.4787], ["V", "4a", 0, 0, 0], ["O", "4c", 0.43, 0.25, 0.6444], ["O", "8d", 0.1946, 0.5746, 0.6868]], "relaxed_in": "r²SCAN+U (U = 1 eV on V)", "starting_structure": "a calculated one from the Materials Project"}, "ground_state": {"method": "r²SCAN+U", "program": "dft", "energy_above_hull_meV_per_atom": 35, "magnetic_order": "antiferromagnetic"}, "notes_on_the_results": {"notes": ["The zone's boundary is listed only where a wave doubles the cell. The softest mode there has 37% of its kinetic energy on O, 33% on V and 30% on Sc, and moves the atoms mostly along c. O moves furthest.", "The spectrum has no gap wider than 6 cm⁻¹.", "The forces are those of its calculated antiferromagnetic order at 0 K."]}, "run_times": {"this_property": ["r²SCAN+U single point, 81 runs (spin-polarised): from 27 s (20 atoms, 128 k-points) to 3.7 min (40 atoms, 64 k-points) on 16 vCPUs (AMD EPYC), summing to 2.9 h.", "r²SCAN+U single point, 34 runs (80 atoms, 32 k-points, spin-polarised): 2.3 to 9.9 min each on 16 vCPUs, summing to 2.8 h.", "PBEsol+U single point, 4 runs (20 atoms, spin-polarised): from 9 s (24 k-points, light settings) to 26 s (54 k-points) on 4 vCPUs (AMD EPYC), summing to 66 s.", "PBEsol+U single point (20 atoms, 200 k-points, spin-polarised): 23 s on 16 vCPUs (AMD EPYC).", "PBEsol+U search for the lowest filling of the orbitals, 2 runs (20 atoms, 18 k-points, spin-polarised, light settings): 6 to 56 s each on 4 vCPUs (AMD EPYC).", "PBEsol+U relaxation (20 atoms, 54 k-points, spin-polarised, 6 steps): 17 s on 16 vCPUs (AMD EPYC).", "PBEsol+U single point with band energies, 3 runs (20 atoms, 200 k-points, spin-polarised): from 14 s (bands at 31 k-points) to 28 s (bands at 99 k-points) on 16 vCPUs (AMD EPYC), summing to 57 s.", "PBEsol+U DFPT permittivity and Born charges with their ground state (20 atoms, 96 k-points, 192-point k-mesh for the field's response in a reduced basis, spin-polarised): 6.3 min on 16 vCPUs (AMD EPYC).", "phonopy, phonon spectrum and thermal properties from given force constants (20 atoms): 4 s on 4 vCPUs (AMD EPYC).", "phonopy, phonon density of states from given force constants (20 atoms): 3 s on 4 vCPUs (AMD EPYC).", "phonopy, phonon dispersion from given force constants (20 atoms): 2 s on 4 vCPUs (AMD EPYC).", "Together these used 93 vCPU-hours."]}}